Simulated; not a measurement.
{"formula": "BaLaAgTe2S", "space_group": "Cmcm", "property": "band gap under pressure", "method": {"name": "r²SCAN+rVV10, from cells of slightly less and more volume with the shape and atoms relaxed, at 0 K", "program": "dft", "known_error": "In our tests of r²SCAN on nine mostly stiff crystals without moments, the gap's dE/d ln V was on average 1.0 eV from the measured one and its dE/dP 7 meV per GPa, though a soft crystal's error per GPa can be many times that."}, "notes": ["The slopes leave out spin–orbit coupling, which can change them.", "The remaining notes are on the crystal's structure and ground state.", "r²SCAN+rVV10 puts Cu's and Ag's filled d levels too high, so such a compound's gap is typically 0.6 to 1.1 eV too narrow, and can close.", "With spin–orbit coupling a gap in r²SCAN+rVV10 is usually too narrow, so it needn't be nearer the real one than the gap without."], "structure": {"cell": {"a": 4.518, "b": 14.862, "c": 11.006}, "sites": [["Ag", "4c", 0, 0.4775, 0.25], ["Ba", "4c", 0, 0.7263, 0.25], ["La", "4a", 0, 0, 0], ["Te", "8f", 0, 0.3527, 0.0604], ["S", "4c", 0, 0.07, 0.25]], "relaxed_in": "r²SCAN+rVV10", "starting_structure": "a calculated one from the Open Quantum Materials Database"}, "values": {"gap_slope_with_pressure_meV_per_GPa": -61.2, "gap_slope_with_log_volume_eV": 2.73, "least_direct_gap_slope_with_log_volume_eV": 1.68, "hydrostatic_bulk_modulus_GPa": 44.6}, "ground_state": {"method": "r²SCAN+rVV10", "program": "dft", "energy_above_hull_meV_per_atom": 20, "band_gap_eV": 1.32, "band_gap_with_spin_orbit_eV": 1.16, "magnetic_order": "none"}, "notes_on_the_results": {"notes": ["With 2% less and more volume (steps of 0.02 in ln V), and the shape and atoms relaxed, the pressure changes by +0.93 and −0.85 GPa, which is a bulk modulus of 44.6 GPa. Each 1% of volume changes a by 0.33%, b by 0.41% and c by 0.27%.", "The r²SCAN+rVV10 gap changes by −56 meV when squeezed and by +53 meV when stretched, so dE/d ln V is 2.73 eV and dE/dP is −61.2 meV per GPa.", "The least direct gap changes by −34 meV when squeezed and by +33 meV when stretched, so its dE/d ln V is 1.68 eV and its dE/dP is −37.7 meV per GPa."]}, "run_times": {"this_property": ["r²SCAN+rVV10 relaxation in a fixed cell, 6 runs (12 atoms, 120 k-points): from 10 s (1 step) to 20 s (4 steps) on 16 vCPUs (AMD EPYC), summing to 98 s.", "r²SCAN+rVV10 single point with band energies, 3 runs (12 atoms, bands at 55 k-points): from 12 s (24 k-points) to 15 s (45 k-points) on 16 vCPUs (AMD EPYC), summing to 41 s.", "Together these used 37 vCPU-minutes."]}}